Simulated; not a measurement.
{"material": "amorphous Al₂O₃", "defect": "Os in place of Al", "method": "These results are calculated by density functional theory, in the hybrid HSE06 unless a key names another functional. The film is modelled by 6 periodic cells, with no surface, which were chosen from 8 for a low energy and a wide gap. First the learned potential PET-MAD-S 1.6 quenched them from the melt at about 60 K/ps, with springs to keep hot anions from pairing. r²SCAN then aged each by keeping whichever of over 100 local disturbances lowered it, and r²SCAN+rVV10 relaxed it to zero stress. Plain r²SCAN then relaxed its atoms once more. Each site is a random Al atom of a cell. The film only relaxes about the defect, and isn't melted or annealed with it, so an impurity that was there during growth may be bonded otherwise. Our plane-wave PAW DFT code relaxed each charge at fixed volume and spin, first in r²SCAN (500 eV) from distorted starts and from the neighbouring charges' structures, and then in HSE06 (450 eV) from the best of those, at the k-point (¼, ¼, ¼), with Γ too for the band edges. Spin–orbit coupling and zero-point motion are left out. Charged cells have Kumagai and Oba's correction, and vertical levels that of Gake et al., both in our own code, with the film's dielectric constants from perturbation theory in r²SCAN, at Γ in one to three of its cells.", "known_error": "In our tests, mostly on vacancies, H and main-group guests in oxides and nitrides, a site's thermodynamic level in HSE06 moved by 0.05 eV in VASP at the same structures (root mean square), by 0.2 in a cell four times as large, and by 0.2 with 60% more starts, which moved a mean of six sites by 0.1. Most hardly moved, and a few by 1 eV or more. Those starts moved HSE06's vertical levels by 0.4 eV, and formation energies in both HSE06 and r²SCAN by 0.2, apart from two sites in Si₃N₄. Where we compared them, HSE06's gaps of such cells lay from about 1.5 eV under measured ones (SiO₂ and AlN) to about 1 over (Nb₂O₅), so whether a level near an edge is in a real film's gap isn't settled.", "check_against_measurements": "In HSE06, eleven vertical levels in amorphous oxides were 0.9 eV from measured absorption, photoemission and detrapping energies (root mean square), which misses our bar of 0.6, though an absorption also has the attraction that these leave out. The error in a change was 1.2 eV, against 2.1 for predicting none. HSE06's thermodynamic levels in two silicate glasses failed against redox potentials in melts: under 80% of pairs were in order, and changes were worse than predicting none. A melt compensates each charge and these cells don't, and the errors follow the defect's charge, by about 1 eV for each unit.", "definitions": "A level is the Fermi level at which two relaxed charges are equal in energy, whatever barrier lies between them. A vertical level keeps the atoms of its first charge, and has no attraction between electron and hole. Each method's edges are its own highest filled and lowest empty levels of the same cell with nothing added. They can be tail states, and they and the film's own traps can lie on the miscoordinated atoms that a fast quench leaves. U is the level at which a charge gains an electron less that at which it loses one. It is given only at sites where every carrier is on or beside the defect, and the spin on the Os changes in both steps with no bond between anions made or broken, so its mean needn't be the difference of the mean levels. A carrier counts as spread if under about half of it lies in a sphere of 15 atoms' volume. So small a cell can't hold a shallow, hydrogen-like state. A state with no unpaired electron is spin-restricted. Each method has its own state of each charge, which is the lowest that it found, except that one with a spread carrier has to be 0.7 eV lower to count, and one with a carrier trapped elsewhere 0.5 eV. Charges that weren't tried can be lower, as the film itself can trap further carriers. A bond is any contact within 0.45 Å of the covalent radii's sum that no third atom bridges at over 80°. Formation energies have the Fermi level at the method's own valence edge, and exchange atoms with hcp Os and fcc Al. They leave out what the glass itself gained, where undoing the defect shows a gain. If the Os held all the change, its formal valence would be the charge plus 3. An atom's spin or share is that in its Voronoi cell.", "charges_tried": ["+3", "+2", "+1", "0", "−1"], "site": "1 of 6", "place_angstrom": [0.28, 5.63, 0.72], "bonds_of_the_Al_that_was_there_in_r2scan": "O at 1.71, O at 1.73, O at 1.77, O at 1.82 Å", "the_host_cells_atoms_by_number_of_bonds_in_r2scan": {"Al": {"4": 16, "5": 25, "6": 3}, "O": {"3": 57, "4": 9}}, "structure_before_relaxing_made_from_the_r2scan_host": {"lattice_angstrom": [[10.449, 0.259, -0.019], [0.262, 10.756, 0.165], [-0.018, 0.166, 10.526]], "positions_angstrom": {"Al1": [6.58, 10.98, 6.12], "Al2": [1.52, 3.31, 2.31], "Al3": [10.37, 10.93, 10.51], "Al4": [8.77, 9.14, 6.63], "Al5": [0.96, 8.06, 4.69], "Al6": [7.98, 6.15, 5.68], "Al7": [7.41, 5.79, 0.95], "Al8": [1.61, 1.05, 4.25], "Al9": [8.69, 9.91, 3.99], "Al10": [6.87, 8.11, 9.58], "Al11": [3.22, 6.97, 6.41], "Al12": [0.59, 3.12, 9.96], "Al13": [7.49, 10.69, 8.89], "Al14": [1.97, 8.17, 0.34], "Al15": [7.81, 3.78, 6.49], "Al16": [9.69, 1.61, 2.25], "Al17": [3.84, 7.44, 8.91], "Al18": [6.01, 8.2, 6.85], "Al19": [8.77, 5.45, 8.91], "Al20": [4.64, 2.1, 4.0], "Al21": [2.36, 0.94, 8.54], "Al22": [9.95, 7.95, 9.27], "Al23": [9.3, 7.01, 3.03], "Al24": [6.92, 1.86, 1.5], "Al25": [3.53, 3.02, 10.41], "Al26": [8.29, 2.46, 8.82], "Al27": [2.07, 0.73, 1.0], "Al28": [0.48, 2.52, 6.94], "Al29": [1.43, 8.69, 7.69], "Al30": [2.34, 6.33, 3.1], "Al31": [4.79, 7.46, 1.51], "Al32": [3.37, 9.71, 3.6], "Al33": [5.03, 2.28, 7.23], "Al34": [3.55, 10.23, 6.75], "Al35": [7.92, 4.07, 3.42], "Al36": [2.69, 4.0, 5.0], "Al37": [4.94, 5.2, 5.42], "Al38": [5.03, 4.35, 2.28], "Al39": [3.0, 4.25, 7.91], "Al40": [9.11, 1.53, 5.36], "Al41": [6.05, 3.78, 9.64], "Al42": [5.94, 10.16, 3.1], "Al43": [8.3, 9.64, 1.15], "O44": [1.94, 4.58, 3.37], "O45": [7.37, 9.26, 7.85], "O46": [2.87, 2.28, 4.47], "O47": [5.61, 1.81, 5.51], "O48": [8.24, 3.07, 4.85], "O49": [7.26, 5.09, 9.97], "O50": [0.45, 1.38, 5.6], "O51": [5.01, 6.96, 5.99], "O52": [10.07, 8.86, 7.75], "O53": [2.48, 8.13, 3.67], "O54": [6.75, 4.95, 2.36], "O55": [8.8, 0.74, 9.12], "O56": [8.7, 5.3, 7.07], "O57": [3.09, 5.77, 5.11], "O58": [8.58, 5.74, 4.06], "O59": [0.42, 1.44, 0.49], "O60": [3.13, 1.2, 10.1], "O61": [4.38, 0.35, 3.52], "O62": [6.9, 3.4, 7.97], "O63": [2.2, 10.81, 2.81], "O64": [1.96, 10.34, 7.85], "O65": [0.55, 2.14, 3.14], "O66": [9.4, 3.76, 9.33], "O67": [7.03, 10.84, 1.94], "O68": [7.63, 7.79, 6.01], "O69": [8.44, 10.92, 6.26], "O70": [6.68, 4.94, 5.61], "O71": [0.93, 1.95, 8.52], "O72": [2.21, 3.86, 9.5], "O73": [0.57, 3.97, 1.0], "O74": [9.1, 6.2, 1.45], "O75": [1.55, 7.63, 6.25], "O76": [3.39, 8.48, 7.52], "O77": [3.28, 6.01, 8.01], "O78": [5.64, 2.51, 2.51], "O79": [9.16, 0.23, 1.28], "O80": [1.66, 3.81, 6.61], "O81": [7.11, 9.7, 10.31], "O82": [8.29, 7.22, 9.16], "O83": [4.59, 4.06, 4.02], "O84": [6.38, 7.2, 0.72], "O85": [4.09, 6.06, 2.31], "O86": [1.51, 6.75, 1.33], "O87": [4.86, 3.98, 0.5], "O88": [5.26, 9.76, 6.36], "O89": [4.51, 3.19, 8.81], "O90": [9.11, 2.58, 7.05], "O91": [0.46, 6.75, 3.66], "O92": [5.56, 7.6, 8.55], "O93": [9.7, 9.16, 10.57], "O94": [8.35, 2.8, 2.16], "O95": [4.81, 8.87, 2.59], "O96": [3.57, 1.15, 7.28], "O97": [8.56, 8.64, 2.68], "O98": [4.19, 3.9, 6.51], "O99": [6.98, 2.36, 10.28], "O100": [3.71, 7.99, 10.61], "O101": [1.62, 10.07, 10.91], "O102": [6.21, 0.95, 7.76], "O103": [2.65, 10.26, 5.2], "O104": [9.19, 0.72, 3.74], "O105": [2.79, 2.45, 1.48], "O106": [7.01, 10.05, 4.48], "O107": [9.82, 9.03, 5.05], "O108": [10.35, 6.18, 9.54], "O109": [1.44, 7.9, 9.27], "Os110": [0.28, 5.63, 0.72]}}, "gap_in_hse06_ev": 5.67, "gap_in_r2scan_ev": 4.57, "levels": [{"charges": "+3/+2", "above_valence_edge_in_hse06_ev": 1.15, "below_conduction_edge_in_hse06_ev": 4.52, "above_valence_edge_in_r2scan_ev": 0.5}, {"charges": "+2/+1", "above_valence_edge_in_hse06_ev": 1.82, "below_conduction_edge_in_hse06_ev": 3.85, "above_valence_edge_in_r2scan_ev": 1.1}, {"charges": "+1/0", "above_valence_edge_in_hse06_ev": 2.76, "below_conduction_edge_in_hse06_ev": 2.91, "above_valence_edge_in_r2scan_ev": 1.92}, {"charges": "0/−1", "above_valence_edge_in_hse06_ev": 3.85, "below_conduction_edge_in_hse06_ev": 1.82, "above_valence_edge_in_r2scan_ev": 3.05}], "vertical_levels": [{"from_charge": "+3", "to_charge": "+2", "above_valence_edge_in_hse06_ev": 2.38, "below_conduction_edge_in_hse06_ev": 3.3}, {"from_charge": "+2", "to_charge": "+3", "above_valence_edge_in_hse06_ev": -0.08, "below_conduction_edge_in_hse06_ev": 5.75, "notes_on_hse06": ["Here it lies within the valence band."]}, {"from_charge": "+2", "to_charge": "+1", "above_valence_edge_in_hse06_ev": 3.45, "below_conduction_edge_in_hse06_ev": 2.22}, {"from_charge": "+1", "to_charge": "+2", "above_valence_edge_in_hse06_ev": -0.12, "below_conduction_edge_in_hse06_ev": 5.8, "notes_on_hse06": ["Here it lies within the valence band."]}, {"from_charge": "+1", "to_charge": "0", "above_valence_edge_in_hse06_ev": 4.28, "below_conduction_edge_in_hse06_ev": 1.39}, {"from_charge": "0", "to_charge": "+1", "above_valence_edge_in_hse06_ev": 1.01, "below_conduction_edge_in_hse06_ev": 4.66}, {"from_charge": "0", "to_charge": "−1", "above_valence_edge_in_hse06_ev": 5.01, "below_conduction_edge_in_hse06_ev": 0.66}, {"from_charge": "−1", "to_charge": "0", "above_valence_edge_in_hse06_ev": 2.64, "below_conduction_edge_in_hse06_ev": 3.03}], "u_by_charge_in_hse06_ev": {"+2": 0.67, "+1": 0.94, "0": 1.09}, "states_in_hse06": [{"charge": "+3", "unpaired_electrons": 2, "carriers": "on or beside the defect", "lowest_of_the_charges_tried_at_fermi_levels": "below 1.15 eV", "formation_energy_in_r2scan_ev": 5.38, "correction_included_in_hse06_ev": 2.31, "bonds_of_the_added_Os": "O at 1.77, O at 1.86, O at 1.92, O at 1.97, O at 1.99, O at 2.05 Å", "atoms_with_most_spin": [{"atom": "Os110", "spin": 1.19}, {"atom": "O108", "spin": 0.3, "from_the_added_atom_angstrom": 1.8, "bonds": "Os at 1.77, Al at 1.94 Å"}, {"atom": "O73", "spin": 0.14, "from_the_added_atom_angstrom": 1.9, "bonds": "Al at 1.83, Os at 1.92, Al at 1.94 Å"}], "unpaired_electrons_tried_in_either_method": [0, 2, 4], "starts": {"HSE06": 1, "r²SCAN": 18}, "largest_force_ev_per_angstrom": 0.018, "relaxed_positions_of_atoms_that_moved_over_0.15_angstrom": {"Al5": [0.89, 7.9, 4.57], "Al10": [7.01, 8.1, 9.43], "Al11": [3.11, 6.87, 6.33], "Al14": [2.17, 8.4, 0.12], "Al17": [3.97, 7.39, 8.77], "Al18": [5.89, 8.11, 6.7], "Al19": [8.55, 5.35, 8.83], "Al21": [2.35, 0.83, 8.68], "Al22": [10.07, 8.04, 9.35], "Al23": [8.95, 7.16, 3.15], "Al28": [0.46, 2.4, 7.1], "Al30": [2.94, 6.37, 3.28], "Al31": [4.91, 7.59, 1.36], "Al36": [2.72, 3.84, 5.42], "Al39": [3.01, 4.22, 8.08], "Al42": [5.87, 10.25, 3.0], "O44": [1.87, 5.06, 2.66], "O46": [2.78, 2.45, 4.37], "O51": [4.87, 6.85, 5.82], "O53": [2.53, 8.05, 3.82], "O57": [2.86, 5.6, 4.99], "O59": [0.41, 1.54, 0.64], "O61": [4.29, 0.43, 3.43], "O65": [0.52, 2.24, 3.25], "O69": [8.45, 10.81, 6.15], "O71": [0.92, 1.87, 8.69], "O72": [2.18, 3.9, 9.66], "O73": [0.37, 4.01, 1.17], "O74": [9.02, 6.23, 1.6], "O75": [1.45, 7.53, 6.17], "O76": [3.4, 8.38, 7.39], "O80": [1.66, 3.71, 6.85], "O82": [8.53, 7.09, 9.24], "O85": [4.4, 6.16, 2.3], "O86": [1.88, 7.18, 1.38], "O91": [0.24, 6.83, 3.25], "O92": [5.69, 7.47, 8.4], "O97": [8.33, 8.74, 2.67], "O100": [3.87, 8.09, 10.42], "O101": [1.66, 10.24, 10.73], "O106": [6.91, 10.17, 4.41], "O107": [9.69, 8.78, 4.92], "O108": [10.68, 6.41, 10.21], "Os110": [0.53, 5.9, 1.45]}}, {"charge": "+2", "unpaired_electrons": 1, "carriers": "on or beside the defect", "lowest_of_the_charges_tried_at_fermi_levels": "above 1.15 eV and below 1.82 eV", "formation_energy_in_r2scan_ev": 5.88, "correction_included_in_hse06_ev": 1.13, "bonds_of_the_added_Os": "O at 1.85, O at 1.92, O at 1.93, O at 1.99, O at 2.03, O at 2.12 Å", "atoms_with_most_spin": [{"atom": "Os110", "spin": 0.66}], "other_minima": [{"uncorrected_energy_over_this_in_hse06_ev": 0.05, "unpaired_electrons": 3}, {"uncorrected_energy_over_this_in_hse06_ev": 0.06, "unpaired_electrons": 1}], "unpaired_electrons_tried_in_either_method": [1, 3], "starts": {"HSE06": 3, "r²SCAN": 15}, "largest_force_ev_per_angstrom": 0.023, "relaxed_positions_of_atoms_that_moved_over_0.15_angstrom": {"Al5": [0.86, 7.93, 4.56], "Al6": [8.01, 6.12, 5.83], "Al9": [8.58, 9.98, 4.08], "Al10": [6.92, 8.12, 9.42], "Al11": [3.08, 6.88, 6.29], "Al14": [2.07, 8.28, 0.19], "Al18": [5.88, 8.12, 6.72], "Al23": [8.94, 7.21, 3.21], "Al28": [0.46, 2.42, 7.06], "Al30": [2.79, 6.41, 3.13], "Al31": [4.85, 7.58, 1.36], "Al36": [2.73, 3.9, 5.36], "Al42": [5.85, 10.25, 3.01], "O44": [1.81, 4.97, 2.71], "O46": [2.76, 2.48, 4.3], "O51": [4.86, 6.87, 5.83], "O57": [2.83, 5.65, 4.95], "O61": [4.27, 0.44, 3.43], "O69": [8.43, 10.81, 6.13], "O70": [6.72, 4.93, 5.77], "O74": [8.96, 6.34, 1.6], "O75": [1.41, 7.55, 6.17], "O76": [3.34, 8.38, 7.38], "O80": [1.66, 3.72, 6.79], "O85": [4.34, 6.15, 2.29], "O86": [1.84, 7.0, 1.39], "O91": [0.22, 6.91, 3.24], "O92": [5.59, 7.51, 8.42], "O95": [4.71, 8.96, 2.49], "O97": [8.29, 8.77, 2.7], "O100": [3.79, 8.06, 10.44], "O101": [1.63, 10.15, 10.78], "O106": [6.86, 10.16, 4.43], "O107": [9.66, 8.8, 4.95], "O108": [10.32, 6.22, 10.06], "Os110": [0.39, 5.74, 1.48]}}, {"charge": "+1", "unpaired_electrons": 4, "carriers": "on or beside the defect", "lowest_of_the_charges_tried_at_fermi_levels": "above 1.82 eV and below 2.76 eV", "formation_energy_in_r2scan_ev": 6.98, "correction_included_in_hse06_ev": 0.38, "bonds_of_the_added_Os": "O at 1.88, O at 1.92, O at 1.95, O at 2.01, O at 2.32 Å", "atoms_with_most_spin": [{"atom": "Os110", "spin": 2.87}, {"atom": "O108", "spin": 0.25, "from_the_added_atom_angstrom": 1.9, "bonds": "Al at 1.89, Os at 1.92, Al at 1.92 Å"}, {"atom": "O86", "spin": 0.22, "from_the_added_atom_angstrom": 2.0, "bonds": "Al at 1.73, Os at 1.95, Al at 2.02 Å"}, {"atom": "O73", "spin": 0.2, "from_the_added_atom_angstrom": 1.9, "bonds": "Al at 1.82, Al at 1.83, Os at 1.88 Å"}], "other_minima": [{"uncorrected_energy_over_this_in_hse06_ev": 0.14, "unpaired_electrons": 2}, {"uncorrected_energy_over_this_in_hse06_ev": 0.23, "unpaired_electrons": 0}, {"uncorrected_energy_over_this_in_hse06_ev": 0.24, "unpaired_electrons": 2}], "unpaired_electrons_tried_in_either_method": [0, 2, 4], "starts": {"HSE06": 4, "r²SCAN": 19}, "largest_force_ev_per_angstrom": 0.012, "relaxed_positions_of_atoms_that_moved_over_0.15_angstrom": {"Al11": [3.11, 6.9, 6.29], "Al14": [2.14, 8.36, 0.19], "Al17": [3.92, 7.41, 8.78], "Al30": [2.5, 6.48, 3.17], "Al36": [2.77, 3.9, 5.34], "O44": [1.83, 4.94, 2.51], "O46": [2.79, 2.45, 4.35], "O51": [4.89, 6.89, 5.85], "O53": [2.57, 8.16, 3.93], "O57": [2.82, 5.65, 4.95], "O73": [0.35, 3.77, 0.97], "O80": [1.68, 3.72, 6.78], "O85": [4.2, 6.17, 2.34], "O86": [1.76, 7.21, 1.43], "O92": [5.64, 7.49, 8.42], "O100": [3.83, 8.06, 10.45], "O101": [1.68, 10.19, 10.74], "O108": [10.44, 6.17, 9.66], "Os110": [0.82, 5.58, 0.89]}}, {"charge": "0", "unpaired_electrons": 3, "carriers": "on or beside the defect", "lowest_of_the_charges_tried_at_fermi_levels": "above 2.76 eV and below 3.85 eV", "formation_energy_in_r2scan_ev": 8.91, "bonds_of_the_added_Os": "O at 1.89, O at 1.96, O at 1.97, O at 2.12 Å", "atoms_with_most_spin": [{"atom": "Os110", "spin": 2.28}, {"atom": "O108", "spin": 0.22, "from_the_added_atom_angstrom": 1.9, "bonds": "Al at 1.83, Os at 1.89, Al at 2.06 Å"}, {"atom": "O86", "spin": 0.2, "from_the_added_atom_angstrom": 2.0, "bonds": "Al at 1.78, Al at 1.93, Os at 1.97 Å"}, {"atom": "O73", "spin": 0.11, "from_the_added_atom_angstrom": 2.0, "bonds": "Al at 1.77, Al at 1.89, Os at 1.96 Å"}], "unpaired_electrons_tried_in_either_method": [1, 3, 5], "starts": {"HSE06": 1, "r²SCAN": 18}, "largest_force_ev_per_angstrom": 0.005, "relaxed_positions_of_atoms_that_moved_over_0.15_angstrom": {"Al2": [1.43, 3.43, 2.24], "Al14": [2.16, 8.38, 0.41], "Al23": [9.38, 6.97, 2.89], "O53": [2.55, 8.14, 3.86], "O73": [0.57, 4.15, 0.86], "O82": [8.32, 7.17, 9.31], "O86": [1.84, 6.99, 1.48], "O100": [3.83, 8.08, 10.56], "O108": [10.44, 6.03, 8.99], "O109": [1.44, 7.8, 9.48], "Os110": [0.96, 5.91, 0.08]}}, {"charge": "−1", "unpaired_electrons": 2, "carriers": "on or beside the defect", "lowest_of_the_charges_tried_at_fermi_levels": "above 3.85 eV", "formation_energy_in_r2scan_ev": 11.96, "correction_included_in_hse06_ev": 0.02, "bonds_of_the_added_Os": "O at 1.93, O at 2.01, O at 2.03, O at 2.13, Al at 2.46 Å", "atoms_with_most_spin": [{"atom": "Os110", "spin": 1.58}, {"atom": "O108", "spin": 0.17, "from_the_added_atom_angstrom": 1.9, "bonds": "Al at 1.83, Os at 1.93, Al at 2.02 Å"}, {"atom": "O86", "spin": 0.16, "from_the_added_atom_angstrom": 2.0, "bonds": "Al at 1.76, Al at 1.88, Os at 2.01 Å"}], "other_minima": [{"uncorrected_energy_over_this_in_hse06_ev": 0.22, "unpaired_electrons": 0}, {"uncorrected_energy_over_this_in_hse06_ev": 0.88, "unpaired_electrons": 4}], "unpaired_electrons_tried_in_either_method": [0, 2, 4], "starts": {"HSE06": 3, "r²SCAN": 17}, "largest_force_ev_per_angstrom": 0.017, "relaxed_positions_of_atoms_that_moved_over_0.15_angstrom": {"Al2": [1.4, 3.48, 2.19], "Al14": [2.18, 8.4, 0.4], "Al22": [9.86, 7.88, 9.49], "Al23": [9.37, 6.96, 2.88], "O52": [10.13, 8.79, 7.94], "O53": [2.55, 8.15, 3.86], "O73": [0.59, 4.21, 0.82], "O74": [8.93, 6.21, 1.43], "O82": [8.27, 7.15, 9.31], "O86": [1.89, 7.02, 1.45], "O100": [3.9, 8.22, 10.62], "O108": [10.46, 6.05, 8.89], "O109": [1.81, 7.81, 9.35], "Os110": [1.13, 5.96, -0.07]}}]}